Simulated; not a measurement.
{"formula": "CaIn", "space_group": "Cmmm", "property": "optical response and colour of a metal", "method": {"name": "r²SCAN", "program": "dft", "known_error": "In our tests on 21 metals, its reflectance near 633 nm missed the measured one by 4 percentage points in the median, but by 19 to 28 in copper, TiN and AuAl₂, and in an earlier test by 38 in VN."}, "notes": ["The spectrum is that of independent particles, without local fields or spin–orbit coupling. The free electrons' damping isn't calculated, but taken as 0.1 eV. The transitions between bands are smeared by 0.1 eV, and their lifetimes, which would smooth peaks and dips, are left out.", "A reflectance is a flat surface's at normal incidence, and the colour is that of its mirror reflection in daylight. They and ε are means over polarisations. The film is free-standing and has that mean ε, and the sunlight is AM1.5G. The sphere is far smaller than the wavelength, and a value for a range is a mean over photon energy.", "The lowest plasmon is taken as the first energy at which ε₁ rises through zero with an ε₂ under 2, or under 5 if that zero is sharp. The strongest peak of energy loss can lie far higher. Over 8 eV ε₁ often grazes zero, so the plasmon can be many eV wide, and another zero could have counted. Its energy hasn't been tested against measurement."], "values": {"unscreened_plasma_energy_of_free_electrons_eV": 5.17, "least_unscreened_plasma_energy_over_polarisations_eV": 3.09, "polarisation_of_plasmon_and_onset": "along c", "lowest_plasmon_eV": 10.76, "interband_onset_eV": null, "reflectance_percent": {"450 nm": 57, "550 nm": 56, "633 nm": 62, "650 nm": 63}, "permittivity_at_633_nm": {"ε1": -7.0, "ε2": 14}, "interband_ε2": {"0.5 eV": 30, "0.75 eV": 22, "1 eV": 40, "1.25 eV": 23, "1.5 eV": 18, "2 eV": 13, "3 eV": 8.2, "5 eV": 4.9}, "plasmonic_quality_−ε1/ε2_at_633_nm": 0.51, "colour_CIELAB": {"L*": 80, "a*": 4, "b*": 0, "C*": 4}, "sunlight_absorbed_by_an_opaque_piece_percent": 35, "daylight_through_a_10_nm_film_percent": 32, "width_of_hyperbolic_range_eV": 0.11, "absorption_of_a_small_sphere_in_water_um2_per_um3": {"400 to 700 nm": 23, "700 to 1350 nm": 5.7}, "mean_interband_ε2_from_800_to_2500_nm": 26}, "structure": {"cell": {"a": 7.418, "b": 8.252, "c": 3.689}, "sites": [["Ca", "4i", 0, 0.2221, 0], ["In", "4h", 0.289, 0, 0.5]], "relaxed_in": "r²SCAN", "starting_structure": "a calculated one from the Alexandria database"}, "ground_state": {"method": "r²SCAN", "program": "dft", "energy_above_hull_meV_per_atom": 0, "magnetic_order": "none"}, "notes_on_the_results": {"notes": ["The free electrons' plasma energy is 5.17 eV (3.1 along a, 5.8 along b and 6.1 along c). The plasmon is given for light polarised along c, where the crystal conducts best. With the transitions between bands, the lowest plasmon lies at 10.76 eV, where that polarisation's ε₁ rises through zero and ε₂, with the free electrons' part, is 0.31.", "Up to 8 eV, the mean ε₂ of the transitions between bands has a local peak of 40 at 1.0 eV. For light polarised along c, the ε₂ of the transitions between bands is already over 1 at 0.3 eV, the lowest energy that is looked at, so no onset is given. A clear window, in which it stays under 1 just above the plasmon, is looked for only where the plasmon lies under 5 eV.", "At 633 nm, by axis, ε is −4.0 + 20i along a, −7.7 + 13i along b and −9.4 + 8.9i along c. Depending on the polarisation, it reflects 58% along a, 61% along b and 68% along c, a contrast of 10 points.", "The absorption of a small sphere of it in water has no strong, clear peak between 0.5 and 5 eV, but rises to 99 μm² per μm³ by 5 eV. The sphere's plasmon needs ε₁ near −3.5 and a small ε₂.", "From 0.71 eV to 0.82 eV the crystal is hyperbolic: ε₁ is negative for one polarisation and positive for another, and in both larger in size than ε₂. The loss matters least at 0.76 eV, where ε is 38 + 34i along a, −44 + 25i along b and −53 + 27i along c. Its lower end is set by the positive ε₁, and just beyond it ε is 30 + 30i along a. Its upper end is set by the positive ε₁, and just beyond it ε is 45 + 46i along a."]}, "run_times": {"this_property": ["r²SCAN single point with independent-particle optics (4 atoms, 504 k-points, 252-point k-mesh for the optics, 66 bands, k·p interpolation between the k-points): 29 s on 4 vCPUs (AMD EPYC)."]}}